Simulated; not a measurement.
{"formula": "HfGe2", "space_group": "Fddd", "property": "Bader charges", "method": {"name": "r²SCAN, with Bader's analysis of the density", "program": "our DFT code", "known_error": "In our tests on over 100 crystals, our DFT code's and VASP's mean charges of an element differed by 0.01 e in the median, and by about 0.3 e at most, in perchlorates, where our DFT code's match a calculation with all the electrons."}, "notes": ["A Bader charge is not an oxidation state: in a salt it's usually smaller, and in an alloy it also counts how the atoms share the space.", "Our own script averages the atoms' charges, and gives any maximum of the density on a bond between two like atoms of a non-metal or metalloid to those atoms.", "Electrons between the atoms, as in an electride, count as an atom's unless the density has a maximum there.", "The values leave out spin–orbit coupling."], "values": {"mean_charges_e": {"Hf": 1.42, "Ge": -0.71}, "mean_basin_volumes_Å3": {"Hf": 14.4, "Ge": 19.2}}, "structure": {"origin_choice": 2, "cell": {"a": 5.217, "b": 8.911, "c": 9.076}, "sites": [["Hf", "8a", 0.125, 0.125, 0.125], ["Ge", "16f", 0.125, 0.4638, 0.125]], "relaxed_in": "r²SCAN", "starting_structure": "a guess, made by putting other elements into a known structure and scaling its cell"}, "ground_state": {"method": "r²SCAN", "program": "our DFT code", "energy_above_hull_meV_per_atom": 48, "magnetic_order": "none"}, "notes_on_the_results": {"notes": ["The remaining notes are on the crystal's structure and ground state.", "The crystal lies 48 meV per atom above another structure of this formula, a measured one (COD 2310673) in space group Cmcm."]}, "run_times": {"this_property": ["Our DFT code, r²SCAN single point with Bader charges (6 atoms, 864 k-points): 25 s on 4 vCPUs (AMD EPYC)."]}}